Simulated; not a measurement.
{"formula": "Ru4Ga3Sn", "space_group": "P4/mmm", "property": "optical response and colour of a metal", "method": {"name": "r²SCAN", "program": "dft", "known_error": "In our tests on 21 metals, its reflectance near 633 nm missed the measured one by 4 percentage points in the median, but by 19 to 28 in copper, TiN and AuAl₂, and in an earlier test by 38 in VN."}, "notes": ["The spectrum is that of independent particles, without local fields or spin–orbit coupling. The free electrons' damping isn't calculated, but taken as 0.1 eV. The transitions between bands are smeared by 0.1 eV, and their lifetimes, which would smooth peaks and dips, are left out.", "A reflectance is a flat surface's at normal incidence, and the colour is that of its mirror reflection in daylight. They and ε are means over polarisations. The film is free-standing and has that mean ε, and the sunlight is AM1.5G. The sphere is far smaller than the wavelength, and a value for a range is a mean over photon energy. The dip is the lowest clear local minimum from 390 to 750 nm, and its place is only rough.", "The lowest plasmon is taken as the first energy at which ε₁ rises through zero with an ε₂ under 2, or under 5 if that zero is sharp. The strongest peak of energy loss can lie far higher."], "structure": {"cell": {"a": 4.317, "c": 6.107}, "sites": [["Ru", "4i", 0, 0.5, 0.2423], ["Ga", "1a", 0, 0, 0], ["Ga", "1b", 0, 0, 0.5], ["Ga", "1c", 0.5, 0.5, 0], ["Sn", "1d", 0.5, 0.5, 0.5]], "relaxed_in": "r²SCAN", "starting_structure": "a calculated one from the Alexandria database"}, "values": {"unscreened_plasma_energy_of_free_electrons_eV": 6.63, "least_unscreened_plasma_energy_over_polarisations_eV": 6.37, "polarisation_of_plasmon_and_onset": "none, as they are those of the mean ε", "lowest_plasmon_eV": 1.69, "interband_onset_eV": null, "width_of_clear_window_above_plasmon_eV": 0.0, "reflectance_percent": {"450 nm": 45, "550 nm": 41, "633 nm": 31, "650 nm": 29}, "permittivity_at_633_nm": {"ε1": 6.5, "ε2": 7.5}, "dip_in_reflectance": {"wavelength_nm": 700, "reflectance_percent": 25}, "interband_ε2": {"0.5 eV": 26, "0.75 eV": 8.0, "1 eV": 3.8, "1.25 eV": 2.2, "1.5 eV": 2.5, "2 eV": 7.7, "3 eV": 11, "5 eV": 5.4}, "colour_CIELAB": {"L*": 70, "a*": -8, "b*": -5, "C*": 10}, "sunlight_absorbed_by_an_opaque_piece_percent": 41, "daylight_through_a_10_nm_film_percent": 34, "width_of_hyperbolic_range_eV": 0.0, "absorption_of_a_small_sphere_in_water_um2_per_um3": {"400 to 700 nm": 15, "700 to 1350 nm": 13}, "mean_interband_ε2_from_800_to_2500_nm": 6.2}, "ground_state": {"method": "r²SCAN", "program": "dft", "energy_above_hull_meV_per_atom": 25, "magnetic_order": "none"}, "notes_on_the_results": {"notes": ["The free electrons' plasma energy is 6.63 eV (6.8 across c and 6.4 along c). With the transitions between bands, the lowest plasmon lies at 1.69 eV, where the mean ε₁ rises through zero and ε₂, with the free electrons' part, is 4.5. With such a loss a zero counts only if its width is under a fifth of its energy, and this one's width is 0.30 eV. By axis, the lowest plasmons are: 1.68 eV across c and 1.70 eV along c.", "Up to 8 eV, the mean ε₂ of the transitions between bands has local peaks of 16 at 2.5 eV, 14 at 3.6 eV and 13 at 7.4 eV. It is already over 1 at 0.3 eV, the lowest energy that is looked at, so no onset is given. It is over 1 at the plasmon, so no clear window, in which it would stay under 1, opens there.", "Between 0.5 and 5 eV, a small sphere of it in water absorbs with its most prominent peak at 1.58 eV, where its cross-section for each volume is 42 μm² per μm³ and ε is −3.3 + 4.0i for the polarisation that absorbs most. The sphere's plasmon needs ε₁ near −3.5 and a small ε₂.", "From 3.95 eV to 4.02 eV, ε₁ is negative for one polarisation and positive for another. But to count as hyperbolic it has to be larger in size than ε₂ in both, and no such range is 0.05 eV wide. Within that stretch it comes nearest at 3.98 eV, where ε is 0.39 + 11i across c and −0.42 + 12i along c."]}, "run_times": {"this_property": ["r²SCAN single point with independent-particle optics (8 atoms, 490 k-points, 245-point k-mesh for the optics, 116 bands, k·p interpolation between the k-points): 1.7 min on 4 vCPUs (AMD EPYC)."]}}